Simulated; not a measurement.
{"formula": "CrC6O6", "space_group": "Pnma", "property": "relaxed structure and ground state", "method": {"name": "r²SCAN0", "program": "dft", "in_general": "The crystal is relaxed with density functional theory in a plane-wave PAW code, using r²SCAN0, a hybrid of r²SCAN with a quarter of exact exchange, with spin. DFT starts from a learned potential's guess (PET-MAD or PET-OMat) where that lies near the starting structure, and from the starting structure too where the guess goes far. A few collinear magnetic orders are tried wherever a moment survives, and the relaxation keeps the starting symmetry unless such an order lowers it. All this is at 0 K, for perfectly ordered crystals, without zero-point energy, spin–orbit coupling, a Hubbard U or long-range dispersion forces. Here r²SCAN relaxes each crystal first and searches its magnetic orders. r²SCAN0 then relaxes it again on a coarser k-mesh, and its energy is corrected to the usual mesh by the change that r²SCAN shows between the two. In HSE06, where we tested it, that leaves an error of about 2 meV per atom in an insulator, and up to 20 in a metal. Where both functionals give a crystal no moments and a gap of over 0.15 eV, and r²SCAN shows that the coarser mesh displaces its structure, that is corrected in the same way."}, "structure": {"cell": {"a": 11.657, "b": 11.027, "c": 6.295}, "sites": [["Cr", "4c", 0.1292, 0.25, 0.0547], ["C", "4c", 0.0424, 0.25, 0.801], ["C", "4c", 0.2175, 0.25, 0.3063], ["C", "8d", 0.0319, 0.1296, 0.1693], ["C", "8d", 0.2244, 0.1273, 0.9391], ["O", "4c", 0.2703, 0.25, 0.4573], ["O", "4c", 0.4914, 0.25, 0.852], ["O", "8d", 0.0275, 0.5581, 0.7633], ["O", "8d", 0.2201, 0.5533, 0.3696]], "relaxed_in": "r²SCAN0", "starting_structure": "a calculated one from the Materials Project", "before_relaxation": {"space_group": "Pnma", "cell": {"a": 11.506, "b": 10.864, "c": 6.204}, "sites": [["Cr", "4c", 0.1278, 0.25, 0.0609], ["C", "4c", 0.0393, 0.25, 0.804], ["C", "4c", 0.2177, 0.25, 0.3158], ["C", "8d", 0.0295, 0.1273, 0.1773], ["C", "8d", 0.224, 0.1256, 0.9426], ["O", "4c", 0.2726, 0.25, 0.4712], ["O", "4c", 0.4864, 0.25, 0.8535], ["O", "8d", 0.0311, 0.5528, 0.7538], ["O", "8d", 0.2192, 0.5491, 0.3697]]}}, "values": {"volume_Å3_per_atom": 15.56, "density_g_per_cm3": 1.81, "formation_energy_eV_per_atom": -0.676, "band_gap_eV": 5.78, "least_direct_gap_eV": 5.78, "magnetic_order": "none"}, "notes_on_the_results": {"notes": ["Relaxed CrC₆O₆: space group Pnma, 52 atoms in the primitive cell, 15.56 Å³ per atom, 1.81 g/cm³", "Neighbours: Cr has 6 C (4 at 1.89 and 2 at 1.90 Å) [CrC₆ octahedron]. C1, C2, C3 and C4 have 1 O at 1.13 Å and 1 Cr at 1.89 to 1.90 Å (O–C–Cr 179 to 180°). O1, O2, O3 and O4 have 1 C at 1.13 Å.", "The strongest bonds, judged by their lengths, form separate CrC₆O₆ groups, and the shortest contact between those is C–O at 3.24 Å.", "DFT ends in this structure both from the starting structure and from a learned potential's guess. Those two relaxations were in r²SCAN, from whose result r²SCAN0 went on.", "Formation energy: −0.676 eV per atom, from antiferromagnetic bcc Cr (space group Im-3m), graphite (space group P6_3/mmc) and O₂ molecules.", "Magnetism: no moments. No lower state with moments came from a search in r²SCAN, or from a start with high spins in r²SCAN0.", "r²SCAN had relaxed the crystal to 15.49 Å³ per atom.", "Band gap (r²SCAN0): 5.78 eV, direct, at Γ. On this structure r²SCAN's gap is 3.95 eV, and direct."]}, "run_times": {"this_calculation": ["The learned potential PET-OMat, first guess at the structure, which DFT may not use (52 atoms): 15 s on 4 vCPUs (AMD EPYC).", "r²SCAN single point, 3 runs (52 atoms): from 10 s (54 k-points) to 17 s (16 k-points, spin-polarised) on 16 vCPUs (AMD EPYC), summing to 44 s.", "r²SCAN single point (52 atoms, 4 k-points): 13 s on 4 vCPUs (Intel Xeon).", "r²SCAN relaxation, 4 runs (52 atoms): from 11 s (12 k-points, 2 steps) to 23 s (12 k-points, 8 steps) on 16 vCPUs (AMD EPYC), summing to 64 s.", "r²SCAN0 single point, 2 runs (52 atoms, 4 k-points): 25 s and 47 s (spin-polarised) on 16 vCPUs (AMD EPYC).", "r²SCAN0 single point (52 atoms, 12 k-points): 19 s on 32 vCPUs (AMD EPYC).", "PBEsol+U single point (52 atoms, 4 k-points, spin-polarised): 18 s on 4 vCPUs (Intel Xeon).", "r²SCAN0 single point (52 atoms, 4 k-points, spin-polarised): 3.8 min on 16 vCPUs (AMD EPYC).", "r²SCAN0 relaxation (52 atoms, 4 k-points, 8 steps): 2.9 min on 16 vCPUs (Intel Xeon).", "r²SCAN single point with band energies, 2 runs (52 atoms, 12 k-points): 21 s (bands at 11 k-points) and 50 s (bands at 48 k-points) on 16 vCPUs.", "Together these used 3.1 vCPU-hours."]}}